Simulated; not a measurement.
{"formula": "C18H22N2O4", "space_group": "P-1", "property": "spin–orbit splittings at the band edges", "method": {"name": "r²SCAN with spin–orbit coupling", "program": "dft", "known_error": "In our tests on 11 semiconductors with no atom heavier than tellurium, r²SCAN's split-off energies were typically 5% under the measured ones (in Carrier and Wei, arXiv:cond-mat/0403409), while its gaps are usually too narrow, and its spin splittings have had only one test against measurement (Sakano et al., arXiv:1205.3005)."}, "notes": ["The bands, and so the gap, were made self-consistent with spin–orbit coupling, with no atom moved.", "The crystal has an inversion, which with time reversal keeps every level twofold, so no band's spins are split.", "Coordinates of k are in the reciprocal axes of the conventional cell.", "The remaining notes are on the crystal's structure and ground state.", "In a crystal of molecules, the gap in r²SCAN+rVV10 was typically 35 to 45% narrower than by G₀W₀ in our tests."], "values": {"r²SCAN_gap_without_the_coupling_eV": 4.11, "r²SCAN_gap_with_the_coupling_eV": 4.11, "valence_top_at": "near k = (0.04, 0.46, −0.54)", "conduction_bottom_at": "Γ", "valence_spin_splitting_meV": 0, "valence_spin_splitting_coefficient_α_eV_Å": 0, "conduction_spin_splitting_meV": 0, "conduction_spin_splitting_coefficient_α_eV_Å": 0}, "structure": {"cell": {"a": 7.146, "b": 6.985, "c": 8.514, "alpha": 92.52, "beta": 92.26, "gamma": 114.43}, "sites": [["C", "2i", 0.0163, 0.2688, 0.0049], ["C", "2i", 0.0655, 0.5733, 0.4408], ["C", "2i", 0.0893, 0.1249, 0.281], ["C", "2i", 0.1409, 0.8641, 0.9102], ["C", "2i", 0.2214, 0.3339, 0.0615], ["C", "2i", 0.2558, 0.2579, 0.2031], ["C", "2i", 0.2932, 0.6518, 0.4868], ["C", "2i", 0.3915, 0.4765, 0.9676], ["C", "2i", 0.4341, 0.779, 0.3668], ["H", "2i", 0.0227, 0.6831, 0.1065], ["H", "2i", 0.0243, 0.7072, 0.4311], ["H", "2i", 0.032, 0.4914, 0.3235], ["H", "2i", 0.1149, 0.0641, 0.3907], ["H", "2i", 0.301, 0.9197, 0.9527], ["H", "2i", 0.2723, 0.0762, 0.675], ["H", "2i", 0.3327, 0.5192, 0.5095], ["H", "2i", 0.3333, 0.7504, 0.5976], ["H", "2i", 0.3658, 0.4049, 0.847], ["H", "2i", 0.3731, 0.6241, 0.9597], ["H", "2i", 0.4093, 0.2972, 0.254], ["O", "2i", 0.3702, 0.1718, 0.5923], ["O", "2i", 0.3763, 0.831, 0.2455], ["N", "2i", 0.1054, 0.9345, 0.7732]], "relaxed_in": "r²SCAN+rVV10", "starting_structure": "a measured one from the Crystallography Open Database"}, "ground_state": {"method": "r²SCAN+rVV10", "program": "dft", "energy_above_hull_meV_per_atom": 138, "magnetic_order": "none"}, "notes_on_the_results": {"notes": ["Without the coupling, neither edge is a threefold level that lies clear of the other bands, so no split-off energy is given.", "The remaining notes are on the crystal's structure and ground state.", "Its volume ends 8% smaller than in the measured structure from which it began. The calculation leaves out thermal and zero-point expansion."]}, "run_times": {"this_property": ["r²SCAN single point, 2 runs (46 atoms): 8 s (32 k-points) and 14 s (120 k-points) on 16 vCPUs (AMD EPYC).", "r²SCAN single point with band energies, 2 runs (46 atoms, 32 k-points): 10 s (bands at 22 k-points) and 21 s (bands at 105 k-points) on 16 vCPUs (AMD EPYC).", "r²SCAN+SOC single point with band energies (46 atoms, 32 k-points, with a search for the band edges over many further k-points): 23 s on 16 vCPUs (Intel Xeon).", "Together these used 20 vCPU-minutes."]}}